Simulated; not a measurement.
{"formula": "C16H16N2O2S", "space_group": "P-1", "property": "orbital make-up of the electronic states", "method": {"name": "r²SCAN+rVV10, with Löwdin's projections of the states", "program": "our DFT code", "known_error": "In our tests on 61 crystals, our DFT code and VASP agreed within 0.05 eV on a centre and 1 point on a share nine times in ten, but another choice of orbitals often changes a share by 10 to 60% of itself, and typically moves a centre by 0.1 eV, or by 0.3 for an early metal's d and 0.7 for a metal's p."}, "notes": ["Our DFT code projects the states on free atoms' orbitals, made orthogonal by Löwdin's method, and our own script averages over energy, so counts and shares are approximate.", "A shell's centre is the mean energy of the middle 80% of its filled states, over all its element's atoms, and its marks are the means around their 10% and 90% points. Its count includes its share of the bonds, so a formally empty shell has one too.", "Energies are from the valence-band top, and states are counted down to −12 eV. A shell may have gaps between its marks, so its centre is a mean and needn't be a level. Weight in a distant band can pull a mark far out, and the centre too.", "The shares of the highest filled and the lowest empty state are means over any states that are degenerate with them. Those within 0.3 eV can differ, since a flatter band nearby can outweigh that state.", "The rest of the states lies in shells that aren't named, such as most elements' outer s, or in no orbital, as between the atoms.", "The remaining notes are on the crystal's structure and ground state.", "In a crystal of molecules, the gap in r²SCAN+rVV10 was typically 35 to 45% narrower than by G₀W₀ in our tests."], "caution": "Some of these results are doubtful; see the notes after them.", "structure": {"cell": {"a": 6.082, "b": 10.015, "c": 11.504, "alpha": 94.21, "beta": 93.44, "gamma": 94.38}, "sites": [["C", "2i", -0.0015, 0.1462, 0.095], ["C", "2i", 0.0032, 0.1344, 0.6923], ["C", "2i", 0.0222, 0.2807, 0.28], ["C", "2i", 0.0653, 0.3859, 0.8103], ["C", "2i", 0.0886, 0.8186, 0.7985], ["C", "2i", 0.119, 0.6974, 0.167], ["C", "2i", 0.1494, 0.8256, 0.2282], ["C", "2i", 0.1849, 0.2193, 0.6714], ["C", "2i", 0.2006, 0.2066, 0.0687], ["C", "2i", 0.2156, 0.3461, 0.7307], ["C", "2i", 0.2236, 0.3413, 0.2511], ["C", "2i", 0.2451, 0.4855, 0.425], ["C", "2i", 0.2744, 0.6464, 0.081], ["C", "2i", 0.3153, 0.3033, 0.1466], ["C", "2i", 0.3421, 0.9192, 0.2084], ["C", "2i", 0.3929, 0.9067, 0.6815], ["H", "2i", 0.0183, 0.9651, 0.3531], ["H", "2i", 0.0488, 0.6916, 0.6391], ["H", "2i", 0.0957, 0.9262, 0.9669], ["H", "2i", 0.0888, 0.4856, 0.8551], ["H", "2i", 0.0844, 0.5234, 0.4048], ["H", "2i", 0.227, 0.4044, 0.4834], ["H", "2i", 0.2407, 0.5382, 0.0626], ["H", "2i", 0.2535, 0.6948, -0.0005], ["H", "2i", 0.2704, 0.1775, -0.013], ["H", "2i", 0.2998, 0.1872, 0.6084], ["H", "2i", 0.3556, 0.4147, 0.7149], ["H", "2i", 0.3571, 0.5672, 0.4665], ["H", "2i", 0.364, 0.9478, 0.8502], ["H", "2i", 0.362, 0.9821, 0.3837], ["H", "2i", 0.4471, 0.6679, 0.1126], ["H", "2i", 0.4736, 0.3513, 0.1278], ["O", "2i", 0.3405, 0.4406, 0.3206], ["O", "2i", 0.4268, 0.9226, 0.1141], ["N", "2i", 0.2907, 0.8884, 0.7796], ["N", "2i", 0.4209, 0.003, 0.3053], ["S", "2i", 0.3172, 0.837, 0.5467]], "relaxed_in": "r²SCAN+rVV10", "starting_structure": "a measured one from the Crystallography Open Database"}, "values": {"filled_shells": {"C 2p": {"electrons_per_atom": 2.7, "centre_eV": -5.12, "lower_mark_eV": -9.5, "upper_mark_eV": -1.3}, "H 1s": {"electrons_per_atom": 0.7, "centre_eV": -5.88, "lower_mark_eV": -9.9, "upper_mark_eV": -3.3}, "O 2p": {"electrons_per_atom": 4.4, "centre_eV": -4.29, "lower_mark_eV": -7.9, "upper_mark_eV": -1.2}, "N 2p": {"electrons_per_atom": 3.6, "centre_eV": -6.47, "lower_mark_eV": -10.8, "upper_mark_eV": -1.4}, "S 3p": {"electrons_per_atom": 4.4, "centre_eV": -1.48, "lower_mark_eV": -5.0, "upper_mark_eV": -0.1}}, "shares_within_0.3_eV_of_the_valence_band_top_percent": {"C 2p": 42, "S 3p": 38, "O 2p": 10, "N 2p": 7, "H 1s": 2, "the rest": 2}, "shares_within_0.3_eV_of_the_conduction_band_bottom_percent": {"C 2p": 69, "O 2p": 12, "S 3p": 8, "N 2p": 5, "H 1s": 1, "the rest": 4}, "shares_of_the_highest_filled_state_percent": {"C 2p": 58, "S 3p": 15, "N 2p": 12, "O 2p": 12, "H 1s": 2, "the rest": 1}, "shares_of_the_lowest_empty_state_percent": {"C 2p": 70, "O 2p": 12, "S 3p": 7, "N 2p": 5, "H 1s": 1, "the rest": 5}}, "ground_state": {"method": "r²SCAN+rVV10", "program": "our DFT code", "energy_above_hull_meV_per_atom": 184, "magnetic_order": "none"}, "notes_on_the_results": {"notes": ["What a shell has below the lowest energy that is counted, as in the 2s bands of N, O and F, is left out, so its count can be short. That limit may run through a band here, so the marks and centres of N 2p may depend on it.", "The remaining notes are on the crystal's structure and ground state.", "Its volume ends 6% smaller than in the measured structure from which it began. The calculation leaves out thermal and zero-point expansion."]}, "run_times": {"this_property": ["Our DFT code, r²SCAN+rVV10 single point with density of states (74 atoms, 36 k-points, 270-point k-mesh for the density of states): 2.5 min on 16 vCPUs (Intel Xeon)."]}}